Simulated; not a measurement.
{"formula": "Ba3Ni4In4", "space_group": "I-43m", "property": "orbital make-up of the electronic states", "method": {"name": "r²SCAN, with Löwdin's projections of the states", "program": "our DFT code", "known_error": "In our tests on 61 crystals, our DFT code and VASP agreed within 0.05 eV on a centre and 1 point on a share nine times in ten, but another choice of orbitals often changes a share by 10 to 60% of itself, and typically moves a centre by 0.1 eV, or by 0.3 for an early metal's d and 0.7 for a metal's p."}, "notes": ["Our DFT code projects the states on free atoms' orbitals, made orthogonal by Löwdin's method, and our own script averages over energy, so counts and shares are approximate.", "A shell's centre is the mean energy of the middle 80% of its filled states, over all its element's atoms, and its marks are the means around their 10% and 90% points. Its count includes its share of the bonds, so a formally empty shell has one too.", "Energies are from the Fermi level, and states are counted down to −12 eV, or −17 for Ba 5p, In 5s and In 5p. A shell may have gaps between its marks, so its centre is a mean and needn't be a level. Weight in a distant band can pull a mark far out, and the centre too.", "Densities of states are of both spins, and are converged to about 5%, except beside narrow peaks and in dips. Those at the Fermi level are averaged over about 0.1 eV, so beside a steep edge they take in its tail.", "The rest of the states lies in shells that aren't named, such as most elements' outer s, or in no orbital, as between the atoms. Most metals' empty p shells aren't projected on, so their neighbours' counts and shares take in part of that weight.", "The empty d shell of Ba is projected on for the shares, and not for the counts.", "The d shell of Ba is wide enough to take in part of the neighbours' states, so its weight at the Fermi level can be too high.", "These states are calculated without spin–orbit coupling, which would split Ba 5p and In 5p."], "values": {"filled_shells": {"Ba 5p": {"electrons_per_atom": 5.9, "centre_eV": -13.83, "lower_mark_eV": -14.4, "upper_mark_eV": -13.2}, "Ni 3d": {"electrons_per_atom": 8.9, "centre_eV": -1.61, "lower_mark_eV": -2.7, "upper_mark_eV": -0.8}, "In 5s": {"electrons_per_atom": 1.5, "centre_eV": -5.49, "lower_mark_eV": -6.9, "upper_mark_eV": -2.5}, "In 5p": {"electrons_per_atom": 2.6, "centre_eV": -1.94, "lower_mark_eV": -6.3, "upper_mark_eV": -0.3}}, "states_at_the_fermi_level_per_eV_per_atom": 0.65, "mean_states_per_eV_per_atom_in_ranges_from_the_fermi_level": {"−1.5 to 0 eV": 1.5, "−0.3 to 0 eV": 0.71, "0 to 0.3 eV": 0.57, "0 to 1.5 eV": 0.57}, "shares_at_the_fermi_level_percent": {"Ni 3d": 37, "In 5p": 33, "Ba 5d": 20, "In 5s": 2, "the rest": 8}, "states_at_the_fermi_level_per_eV_per_atom_of_its_element": {"Ba 5d": 0.47, "Ni 3d": 0.66, "In 5s": 0.045, "In 5p": 0.6}}, "structure": {"cell": {"a": 8.108}, "sites": [["Ba", "6b", 0, 0.5, 0.5], ["Ni", "8c", 0.1088, 0.1088, 0.1088], ["In", "8c", 0.297, 0.297, 0.297]], "relaxed_in": "r²SCAN", "starting_structure": "a calculated one from the Alexandria database"}, "ground_state": {"method": "r²SCAN", "program": "our DFT code", "energy_above_hull_meV_per_atom": 114, "magnetic_order": "none"}, "notes_on_the_results": {"notes": ["Within 1.5 eV of the Fermi level the density of states, per eV and atom and averaged over about 0.1 eV, is highest (3.97) at −1.20 eV. It stays above half of that from −1.48 to −1.07 eV. Within 1.5 eV of the Fermi level it is lowest (0.24) at +1.10 eV."]}, "run_times": {"this_property": ["Our DFT code, r²SCAN single point with density of states, 2 runs (11 atoms, 6×6×6 k-mesh, 12×12×12 k-mesh for the density of states): 19 to 25 s each on 16 vCPUs (AMD EPYC).", "Of these, the runs added for the analysis of the shells (methods run: r²SCAN) used 6.7 vCPU-minutes.", "Of these, the runs added for the analysis of the Fermi level (methods run: r²SCAN) used 5.1 vCPU-minutes.", "A calculation may also rest on runs that weren't added for it."]}}